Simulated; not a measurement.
{"formula": "Cu2ZnSiTe2Se2", "space_group": "C2", "property": "lattice thermal conductivity", "of": {"temperature_K": 600}, "method": {"name": "the phonons' Boltzmann equation with three-phonon, four-phonon and isotope scattering, and wave-like tunnelling between branches, on forces from r²SCAN", "program": "The DFT code, phono3py 4.13 and FourPhonon 1.3, with our own scripts for the force constants", "known_error": "In our tests near 300 K, some in PBEsol, crystals that were too anharmonic for this method or had imaginary modes came out at 0.3 to 4 times the measured value."}, "notes": ["Te and Se are ordered here on sites with like surroundings, over which a real sample may mix them at random. The conductivity is the ordered model's. Scattering by disorder is left out, so the disordered alloy's may be several times lower, above all where it mixes unlike masses.", "Wavevectors q are in the reciprocal axes of the conventional cell.", "The values leave out spin–orbit coupling.", "The remaining notes are on the crystal's structure and ground state.", "r²SCAN puts Cu's and Ag's filled d levels too high, so such a compound's gap is typically 0.6 to 1.1 eV too narrow, and can close."], "caution": "Some of these results are doubtful; see the notes after them.", "values": {"conductivity_W_per_m_K": null}, "structure": {"cell": {"a": 12.779, "b": 5.76, "c": 5.737, "beta": 115.88}, "sites": [["Cu", "4c", 0.2498, 0, 0.2779], ["Zn", "2a", 0, 0.4869, 0], ["Si", "2b", 0, 0.0264, 0.5], ["Te", "4c", 0.1314, 0.7658, 0.8697], ["Se", "4c", 0.1234, 0.2446, 0.3836]], "relaxed_in": "r²SCAN", "starting_structure": "a calculated one from the Open Quantum Materials Database"}, "ground_state": {"method": "r²SCAN", "program": "dft", "energy_above_hull_meV_per_atom": 37, "magnetic_order": "none"}, "notes_on_the_results": {"notes": ["The conductivity isn't settled, since in displacements as large as thermal motion's at 600 K the cubic forces are 30.2% of the harmonic ones, and we trust force constants of the lattice at rest only up to 30%. Its phonons' widths are on average 4.4% of their frequencies. The fitted force constants give no imaginary phonon.", "The solution itself came to 2.60 W/(m K), as a mean over directions. That and the figures below may be far off, and count as no values. In our tests, crystals that were too anharmonic mostly came out at 0.4 to 0.9 times their measured conductivities, but CuI at 4 times. The force constants were fitted to the forces in 178 randomly displaced supercells, with Born charges found by perturbation theory with r²SCAN.", "By direction, the solution came to 2.52 W/(m K) along a, 2.70 along b and 2.72 along c, and its principal values are 2.36, 2.70 and 2.75. The lowest lies 15° from the normal to b and c.", "The heat capacity is 1.72 MJ/(m³ K). In displacements as large as classical thermal motion's, the cubic forces are 30% of the harmonic ones. The strongest bonds set that figure, which says little of a loosely held atom. Over all the modes, most of which carry little heat, the phonons' widths are on average 4.4% of their frequencies, and would be 2.4% without four-phonon scattering. Four-phonon collisions make 22% of the scattering of those that carry the heat.", "Half of the heat is carried by phonons below 32 cm⁻¹, and nine tenths below 73, in a spectrum that reaches 386 and whose widest gap runs from 204 to 341. Half is carried by free paths of over 56 nm, in modes that hold 0.48% of the heat capacity. Half is carried by phonons that are faster than 2.2 km/s, and half by those that live longer than 21 ps. These medians follow whichever modes still carry the heat, so more scattering can raise them.", "By frequency, 22% of the heat is carried below 20 cm⁻¹, and from there, in steps of 10 cm⁻¹, the shares are 23, 20, 17, 5, 3, 3, 2 and 1%, with 5% above 100. By branch, counted from the lowest at each wavevector, the first 6 carry 35, 29, 22, 1, 2 and 3%, and the other 18 together 8%.", "These are the 8 modes with the largest shares of the heat on this mesh of 1,430 wavevectors, each with its number of equivalent wavevectors, its frequency, speed and lifetime, and their joint share: branch 1 at q = (0, 0, 1/13), ×2, 10 cm⁻¹, 2.7 km/s, 180 ps, 2.8%; branch 3 at q = (0, 0, 1/13), ×2, 21 cm⁻¹, 4.2 km/s, 71 ps, 2.5%; branch 3 at q = (0, 1/11, 0), ×2, 21 cm⁻¹, 3.9 km/s, 65 ps, 2.4%; branch 3 at q = (1/5, 0, −1/13), ×2, 25 cm⁻¹, 4.2 km/s, 52 ps, 2.1%; branch 1 at q = (1/5, 1/11, −1/13), ×4, 16 cm⁻¹, 2.0 km/s, 120 ps, 1.9%; branch 2 at q = (0, 1/11, 1/13), ×4, 18 cm⁻¹, 2.8 km/s, 63 ps, 1.8%; branch 3 at q = (0, 1/11, 1/13), ×4, 32 cm⁻¹, 4.3 km/s, 25 ps, 1.8%; branch 3 at q = (1/5, 1/11, 0), ×4, 34 cm⁻¹, 4.1 km/s, 26 ps, 1.7%. The modes nearest Γ also stand for the longer waves that the mesh misses, so their shares, and those of the lowest frequencies, depend on the mesh. The four-phonon rates are sampled at random, so the lifetime and share of a mode that is scattered mostly that way can be far off.", "It would be 29% higher without four-phonon scattering, 1% higher with one isotope of each element, and 1% lower by relaxation times, which treat every collision as resisting the flow. Tunnelling between modes gives 5% of it, or 0.13 W/(m K), which is left out of the shares of the heat above. Our own correction for the longest sound waves, which phono3py's mesh samples poorly, gives 14% of the conductivity. In grains of 100 nm, whose walls scatter every phonon, it is 1.59 W/(m K), or 61% as much. Of the heat in those grains, tunnelling aside, half is carried below 41 cm⁻¹ and nine tenths below 87, and the lowest three branches carry 77%. With the bulk crystal's tunnelling, the conductivity within such a grain is 1.47 W/(m K) along a, 1.69 along b and 1.68 along c. Tunnelling isn't calculated again for the mean values without four-phonon scattering, with one isotope of each element and in grains, but is held at 0.13 W/(m K).", "By the fitted force constants, the lowest optical mode at Γ is 60 cm⁻¹, with 33% of its kinetic energy on Te, 26% on Cu, 23% on Zn and 16% on Se; and the lowest mode of the waves that double the cell, at q = (1/2, 1/2, 1/2), is 43 cm⁻¹, with 46% of its kinetic energy on Cu, 35% on Te and 19% on Se.", "At 600 K its phonons are strongly damped. Heat then also shifts their frequencies, which is left out, and can change the value by a third or more.", "A separate calculation of its harmonic spectrum, by frozen waves, found no imaginary mode at its own wavevectors."]}, "run_times": {"this_property": ["Drawing of randomly displaced supercells: 1 s on 4 vCPUs (Intel Xeon).", "r²SCAN single point, 84 runs: from 10 s (32 atoms, 12 k-points) to 43 s (40 atoms, 3×3×3 k-mesh) on 16 vCPUs (AMD EPYC), summing to 24 min.", "r²SCAN single point, 98 runs: from 22 s (24 atoms, 9 k-points) to 51 s (40 atoms, 6 k-points) on 4 vCPUs (AMD EPYC), summing to 57 min.", "r²SCAN DFPT permittivity and Born charges with their ground state (8 atoms, 200 k-points, further k-points of its own for the field's response): 3.2 min on 16 vCPUs (AMD EPYC).", "phono3py and FourPhonon, phonon Boltzmann transport with three-phonon scattering and randomly sampled four-phonon processes, after a fit of force constants to given forces (8 atoms, 1,430 three-phonon q-points): 5.5 min on 16 vCPUs (Intel Xeon).", "Together these used 12 vCPU-hours."]}}